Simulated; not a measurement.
{"formula": "La3Ni2PdSn3", "space_group": "P-62m", "property": "relaxed structure and formation energy", "method": {"name": "r²SCAN", "program": "dft", "known_error": "On alloys and other crystals with few anions or none in our tests, it missed measured formation enthalpies by 0.05 eV per atom and volumes by 1.5% on average. Its competing phases and elements may have used any of our builds. Put on one zero, their energies agreed within 0.13 meV per atom in nine of ten, but about one magnetic run in fifty ended in another state."}, "notes": ["A learned potential took the relaxation's first steps, and DFT finished it. No distortion of lower symmetry was looked for, except any that an order of spins or orbitals brings, so the crystal may be unstable against one.", "The values with spin–orbit coupling rest on a further run, with no atom moved. All the others leave it out.", "The hull is built from a list of measured and predicted phases of these elements, in the same method. Most of those were relaxed by a learned potential and then loosely by DFT, which in a few left the potential's cell as it was.", "In our tests the cohesive energies of 22 transition metals missed by 0.4 eV per atom on average, and a compound carries its elements' errors in proportion.", "The states at the Fermi level are averaged over about 0.1 eV.", "Our list of phases has no other structure of this formula, so none was compared.", "r²SCAN puts grey tin, the reference for Sn, about 0.1 eV per atom too far below white tin, the metal (against the real difference in Mehl et al., arXiv:2010.07168). So a metal's formation energy can be about 0.1 eV too high for each Sn atom, as our fit to measured intermetallics also finds, with a wide scatter. That changes its energy above the hull only where elemental Sn is a competing phase."], "structure": {"cell": {"a": 7.496, "c": 4.22}, "sites": [["La", "3f", 0.419, 0, 0], ["Ni", "2d", "1/3", "2/3", 0.5], ["Pd", "1a", 0, 0, 0], ["Sn", "3g", 0.7467, 0, 0.5]], "relaxed_in": "r²SCAN", "before_relaxation": {"source": "a calculated one from the Open Quantum Materials Database", "space_group": "P-62m", "cell": {"a": 7.549, "c": 4.207}, "sites": [["La", "3f", 0.4185, 0, 0], ["Ni", "2d", "1/3", "2/3", 0.5], ["Pd", "1a", 0, 0, 0], ["Sn", "3g", 0.746, 0, 0.5]]}}, "values": {"formation_energy_eV_per_atom": -0.728, "energy_above_hull_meV_per_atom": 42, "cohesive_energy_eV_per_atom": 4.61, "band_gap_eV": 0.0, "states_at_fermi_level_per_eV_per_atom": 0.3, "unenhanced_sommerfeld_coefficient_mJ_per_K2_per_mol_of_atoms": 0.7, "density_g_per_cm3": 8.06, "volume_Å3_per_atom": 22.81, "magnetic_order": "none", "formation_energy_with_spin_orbit_eV_per_atom": -0.729, "band_gap_with_spin_orbit_eV": 0.0, "states_at_fermi_level_with_spin_orbit_per_eV_per_atom": 0.3, "dimensions_of_bonding": 3, "is_polar": false, "nearest_neighbours_Å": {"Pd–Sn": 2.84, "Ni–Sn": 2.85, "La–Ni": 3.08}, "neighbours": {"La": "4 Ni at 3.08 Å, 1 Pd at 3.14 Å, 6 Sn (2 at 3.24 and 4 at 3.46 Å) and 4 La at 3.89 Å", "Ni": "3 Sn at 2.85 Å and 6 La at 3.08 Å", "Pd": "6 Sn at 2.84 Å and 3 La at 3.14 Å", "Sn": "2 Pd at 2.84 Å, 2 Ni at 2.85 Å, 6 La (2 at 3.24 and 4 at 3.46 Å) and 2 Sn at 3.29 Å"}, "lowest_mixture_of_other_formulas": [{"formula": "La3NiPd2Sn3", "space_group": "P-62m", "share_of_atoms": 0.5, "formation_energy_eV_per_atom": -0.889, "structure_is_from": "OQMD"}, {"formula": "La4Ni2Sn5", "space_group": "C2/m", "share_of_atoms": 0.319, "formation_energy_eV_per_atom": -0.776, "structure_is_by_analogy": true}, {"formula": "LaNi5", "space_group": "P6/mmm", "share_of_atoms": 0.13, "formation_energy_eV_per_atom": -0.235, "structure_is_from": "the Materials Project"}, {"formula": "La4Sn3", "space_group": "I-43d", "share_of_atoms": 0.051, "formation_energy_eV_per_atom": -0.931, "structure_is_by_analogy": true}], "energy_above_that_mixture_meV_per_atom": 42}, "notes_on_the_results": {"notes": ["The formation energy is relative to double hcp La, ferromagnetic fcc Ni, fcc Pd (ferromagnetic in r²SCAN, unlike the real metal; the moments lower that metal by about 10 meV per Pd atom) and grey Sn.", "No lower state came from starting with parallel or opposed spins."]}, "run_times": {"relaxation_and_ground_state": ["The learned potential PET-OMat, first guess at the structure, which DFT may not use (9 atoms): 9 s on 4 vCPUs (AMD EPYC).", "r²SCAN single point, 9 runs (9 atoms): from 11 s (225 k-points, light settings) to 31 s (225 k-points, spin-polarised, light settings) on 4 vCPUs (AMD EPYC), summing to 3.3 min.", "r²SCAN single point, 3 runs (18 atoms, spin-polarised, light settings): from 19 s (5×5×5 k-mesh) to 54 s (162 k-points) on 16 vCPUs (AMD EPYC), summing to 94 s.", "r²SCAN relaxation (9 atoms, 225 k-points, 5 steps): 27 s on 4 vCPUs (AMD EPYC).", "r²SCAN single point with band energies (9 atoms, 270 k-points, bands at 120 k-points): 16 s on 16 vCPUs (AMD EPYC).", "r²SCAN single point with density of states (9 atoms, 112 k-points, 896-point k-mesh for the density of states): 15 s on 4 vCPUs (AMD EPYC).", "r²SCAN+SOC single point with density of states (9 atoms, 112 k-points, 896-point k-mesh for the density of states): 33 s on 16 vCPUs (AMD EPYC).", "Together these used 55 vCPU-minutes."]}}